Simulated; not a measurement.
{"formula": "HgZnTe2", "space_group": "I-42d", "property": "surface energy and band edges", "of": {"face": "(0 0 1)", "terminations": ["Zn (out of HgZn), with 2 Te at 1.56 Å beneath it as cut", "Hg (out of HgZn), with 2 Te at 1.56 Å beneath it as cut"]}, "method": {"name": "r²SCAN+rVV10 on a slab, with HSE06 for the band edges that are marked so", "program": "dft", "known_error": "In our tests on ten faces, ionisation energies were on average 0.4 eV off in HSE06 and 0.8 in r²SCAN, and up to 1.1 and 1.7 too low (MgO), and seven faces' affinities 0.3 and 0.4 eV off on average, and up to 0.9 and 1.2; the surface energy is untested."}, "notes": ["The cut shares one plane's atoms unevenly between the two sides, and a face that ends in a whole plane can have very different values.", "The cut breaks 5.0 Hg–Te (2.82 Å) and 5.0 Zn–Te (2.63 Å) bonds per nm², for the two new faces together.", "The slab's two sides differ, so its energy and stress are their means, and any pair of numbers is in the order of the terminations.", "The slab is bare and stoichiometric. A learned potential (PET-OMat) chose its cut and starting positions, from which r²SCAN+rVV10 relaxed it, with its middle held. A reconstruction may have been missed.", "The remaining notes are on the crystal's structure and ground state.", "The ground state's two gaps alone don't show whether spin–orbit coupling has inverted the bands.", "Without spin–orbit coupling, a narrow gap in r²SCAN+rVV10 of a compound of Sb, Te, Hg or Tl can be too wide as well as too narrow.", "With spin–orbit coupling a gap in r²SCAN+rVV10 is usually too narrow, unless the bands are inverted, so it needn't be nearer the real one than the gap without."], "caution": "Some of these results are doubtful; see the notes after them.", "structure": {"cell": {"a": 6.312, "c": 12.513}, "sites": [["Hg", "4a", 0, 0, 0], ["Zn", "4b", 0, 0, 0.5], ["Te", "8d", 0.2757, 0.25, 0.125]], "relaxed_in": "r²SCAN+rVV10", "starting_structure": "a calculated one from the Open Quantum Materials Database", "slab": {"atoms": 24, "thickness_A": 18.8, "surface_cell": {"a": 6.31, "b": 6.31, "gamma": 90.0}}}, "values": {"mean_surface_energy_J_per_m2": 0.39, "ionisation_energy_eV": [5.05, 4.99], "electron_affinity_eV": [4.46, 4.4], "ionisation_energy_hse06_eV": [5.27, 5.2], "electron_affinity_hse06_eV": [4.22, 4.15], "mean_tensile_surface_stress_averaged_over_directions_N_per_m": 0.2, "outer_atoms_move_out_from_slab_middle_A": [{"Zn": -1.42}, {"Hg": -1.28}]}, "ground_state": {"method": "r²SCAN+rVV10", "program": "dft", "energy_above_hull_meV_per_atom": 3, "magnetic_order": "none"}, "notes_on_the_results": {"notes": ["Relaxing moves Zn atoms by up to 1.4 Å, so the values are of a face that has rearranged, and may no longer end as it was cut.", "The values leave out spin–orbit coupling, which takes the crystal's gap from 0.59 to 0.34 eV, and can move both band edges. If it inverts the bands, the real face may have states that cross the gap."]}, "run_times": {"this_property": ["The learned potential PET-OMat, first guess at the structure, which DFT may not use (8 atoms): 6 s on 4 vCPUs (AMD EPYC).", "The learned potential PET-OMat, screening and relaxations of candidate slabs, 3 runs (at most 128 atoms): from 44 s (1 face) to 3.1 min (13 faces) on 16 vCPUs, summing to 5.4 min.", "r²SCAN+rVV10 relaxation in a fixed cell, 6 runs (cell with vacuum): from 25 s (16 atoms, 16 k-points, 4 steps) to 2.6 min (64 atoms, 8 k-points, 5 steps) on 16 vCPUs (AMD EPYC), summing to 7.1 min.", "r²SCAN+rVV10 single point, 12 runs: from 15 s (16 atoms, 25 k-points, cell with vacuum) to 1.9 min (64 atoms, 10 k-points, cell with vacuum) on 16 vCPUs (AMD EPYC), summing to 7.7 min.", "r²SCAN+rVV10 single point, 3 runs: from 15 s (8 atoms, 128 k-points) to 21 s (8 atoms, 150 k-points) on 4 vCPUs (AMD EPYC), summing to 56 s.", "r²SCAN+rVV10 single point with band energies, 3 runs (cell with vacuum): from 42 s (24 atoms, 25 k-points, bands at 20 k-points) to 3.1 min (64 atoms, 10 k-points, bands at 14 k-points) on 16 vCPUs (AMD EPYC), summing to 5.7 min.", "r²SCAN+rVV10 single point with band energies (8 atoms, 75 k-points, bands at 1 k-point): 7 s on 4 vCPUs (AMD EPYC).", "HSE06 single point (8 atoms, 75 k-points): 21 s on 16 vCPUs (AMD EPYC).", "HSE06 single point, 2 runs (9 k-points, cell with vacuum): 6.3 min (16 atoms) and 13 min (24 atoms) on 16 vCPUs (AMD EPYC).", "HSE06 single point (40 atoms, 3 k-points, cell with vacuum): 24 min on 32 vCPUs (AMD EPYC).", "Together these used 25 vCPU-hours.", "These runs were for 3 cuts of its faces together."]}}